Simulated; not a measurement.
{"formula": "SnGe3I8", "space_group": "R-3m", "property": "Mössbauer parameters", "of": {"nucleus": "119Sn"}, "method": {"name": "r²SCAN+rVV10", "program": "dft", "known_error": "In our tests its isomer shifts missed 27 measured ones by 0.12 mm/s on average, and its splittings were typically a quarter off, and too large for tin(II)."}, "notes": ["The parameters are for atoms at rest. Velocities are for the γ ray of 23.87 keV. The splitting has the sign of eQVzz, for the excited level's tabulated quadrupole moment Q of −132 mb (Stone, IAEA, INDC(NDS)-0833, 2021).", "The isomer shift is against CaSnO₃ or SnO₂, from the density at the nucleus by a straight line that is fitted to the measured shifts of 27 sites. How well it ranks similar crystals hasn't been tested.", "Spin–orbit coupling is left out, which can move the gradients at and beside Sn and I. In our tests it moved some heavy elements' by next to nothing, and Bi's in Bi₂Se₃ by over half.", "The remaining notes are on the crystal's structure and ground state.", "The gap of a halide in r²SCAN+rVV10 is typically 25 to 35% too narrow, by our tests."], "values": {"sites": {"Sn": {"isomer_shift_mm_per_s": 4.06, "quadrupole_splitting_mm_per_s": -0.08, "Vzz_1e21_V_per_m2": 0.96, "asymmetry": 0.0, "Vzz_axis": "along c"}}}, "structure": {"cell": {"a": 8.58, "c": 20.95}, "sites": [["Sn", "3a", 0, 0, 0], ["Ge", "9e", 0.5, 0, 0], ["I", "6c", 0, 0, 0.2507], ["I", "18h", 0.1597, 0.8403, 0.5813]], "relaxed_in": "r²SCAN+rVV10", "starting_structure": "a calculated one from the Alexandria database"}, "ground_state": {"method": "r²SCAN+rVV10", "program": "dft", "energy_above_hull_meV_per_atom": 9, "magnetic_order": "none"}, "notes_on_the_results": {"notes": ["By Löwdin's projections, Sn's valence shell holds 1.98 s and 1.71 p electrons, of which the p orbital along the axis of Vzz holds 0.56 electrons, and the two across it 0.57 each on average. These counts move charge from anions to cations, so they compare only between sites with like neighbours, and to about 0.03 electron. In our tests an imbalance of under 0.2 electron followed the gradient poorly. In a few test crystals an s electron was worth about +3.6 mm/s of shift, and a p electron −0.4.", "The remaining notes are on the crystal's structure and ground state.", "The crystal's relaxation began in space group C2/m with 12 atoms in the primitive cell, and ended within 0.03 Å of the higher symmetry of space group R-3m."]}, "run_times": {"this_property": ["r²SCAN+rVV10 single point with electric field gradients (12 atoms, 96 k-points): 11 s on 16 vCPUs (Intel Xeon).", "r²SCAN+rVV10 single point (12 atoms, 96 k-points): 18 s on 16 vCPUs (AMD EPYC).", "Together these used 7.7 vCPU-minutes."]}}